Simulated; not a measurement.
{"formula": "Ca4Sb2Te", "space_group": "I-42d", "property": "Mössbauer parameters", "of": {"nucleus": "121Sb"}, "method": {"name": "r²SCAN+rVV10", "program": "dft", "known_error": "In our tests its isomer shifts missed 16 measured ones by 0.5 mm/s on average, and its quadrupole couplings missed 83 measured ones of various elements, three of them Sb's, by 10% in the median."}, "notes": ["The parameters are for atoms at rest. Velocities are for the γ ray of 37.13 keV. The coupling is eQVzz, for the ground level's tabulated quadrupole moment Q of −543 mb (Stone, IAEA, INDC(NDS)-0833, 2021).", "The isomer shift is against InSb, from the density at the nucleus by a straight line that is fitted to the measured shifts of 16 sites. In our tests that line put InSb itself at +0.47 mm/s, and not at zero. How well it ranks similar crystals hasn't been tested.", "Spin–orbit coupling is left out, which can move the gradients at and beside Sb and Te. In our tests it moved some heavy elements' by next to nothing, and Bi's in Bi₂Se₃ by over half.", "The remaining notes are on the crystal's structure and ground state.", "The gap in r²SCAN+rVV10 is typically 20 to 30% too narrow, by our tests.", "With spin–orbit coupling a gap in r²SCAN+rVV10 is usually too narrow, so it needn't be nearer the real one than the gap without."], "values": {"sites": {"Sb": {"isomer_shift_mm_per_s": 1.59, "quadrupole_coupling_mm_per_s": -2.26, "Vzz_1e21_V_per_m2": 5.16, "asymmetry": 0.72, "Vzz_axis": "at right angles to c"}}}, "structure": {"cell": {"a": 9.439, "c": 9.434}, "sites": [["Ca", "16e", 0.0753, 0.1745, 0.3075], ["Sb", "8d", 0.3686, 0.25, 0.125], ["Te", "4a", 0, 0, 0]], "relaxed_in": "r²SCAN+rVV10", "starting_structure": "a calculated one from the Alexandria database"}, "ground_state": {"method": "r²SCAN+rVV10", "program": "dft", "energy_above_hull_meV_per_atom": 0, "magnetic_order": "none"}, "notes_on_the_results": {"notes": ["By Löwdin's projections, Sb's valence shell holds 1.57 s and 4.29 p electrons, of which the p orbital along the axis of Vzz holds 1.41 electrons, and the two across it 1.44 each on average. These counts move charge from anions to cations, so they compare only between sites with like neighbours, and to about 0.03 electron. In our tests an imbalance of under 0.2 electron followed the gradient poorly. In a few test crystals an s electron was worth about −19 mm/s of shift, and a p electron +1."]}, "run_times": {"this_property": ["r²SCAN+rVV10 single point with electric field gradients (14 atoms, 5×5×5 k-mesh): 34 s on 4 vCPUs (AMD EPYC).", "r²SCAN+rVV10 single point (14 atoms, 5×5×5 k-mesh): 54 s on 4 vCPUs (AMD EPYC).", "Together these used 5.9 vCPU-minutes."]}}